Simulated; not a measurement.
{"property": "capture of carriers at a defect's level", "host": "monoclinic HfO₂", "formula": "HfO2", "space_group": "P2_1/c", "defect": "Li on a site of Hf", "symbol": "Li_Hf", "level": "(+1/0)", "series": ["Capture at the levels of Li_Hf in monoclinic HfO₂", "Capture at the (+1/0) level of Li_Hf in monoclinic HfO₂, alone and with a neighbouring defect", "Capture at the (+1/0) level of defects on a site of Hf in monoclinic HfO₂", "Capture at the (+1/0) level of Li on a cation's site, in several hosts"], "method": "Every value is calculated by DFT, and not measured, in our plane-wave PAW DFT code. Each is under its method's name: the screened hybrid HSE06; DD-r²SCAN, which is r²SCAN with a share of 1/ε∞ = 0.22 of unscreened exact exchange; the middle-range hybrid HISS; or plain r²SCAN, whose gap is too narrow. The cell has 144 sites, on r²SCAN's lattice, with one mean-value k-point and smooth cutoffs centred on 510 eV (HSE06 and HISS) and 540 eV (DD-r²SCAN and r²SCAN). Each charge's start came from a search of many sites, shapes and spins in r²SCAN and HSE06. HSE06 relaxed those starts. To find two states that a downhill path joins, one charge's structure is then given the other charge and relaxed. Each method relaxed both states at those spins, and followed each along the line through the minima, with closed shells kept unpolarised. Lower electronic states were searched for at both minima's structures, and not at the other points. The points take a looser SCF tolerance than the default, which moved a test's energy by under 0.2 meV. Where the carrier leaves its orbital on the defect, the difference of the two curves is extended as a straight line. Levels have Kumagai and Oba's correction (Phys. Rev. B 89, 195205), and count from that method's own band edges. The ions beyond the cell are added, as a second vibration that a point charge displaces, to the relaxation energies, Huang–Rhys factors, light, barriers and cross-sections. Cross-sections follow Alkauskas, Yan and Van de Walle (Phys. Rev. B 90, 075202), on each method's anharmonic curves. All take HSE06's electron–phonon coupling with the bands within 26 meV of the edge, uncorrected for the cell's charge, and a point charge's Sommerfeld factor at HSE06's harmonic mean mass. That analysis is by our own code. There is no spin–orbit coupling, dispersion term, vibrational entropy or narrowing of the gap by vibrations.", "lab_check": {"result": "This kind missed most of the marks that were set before it was compared with measurements. Only its levels passed. The figures are HSE06's, mostly for Si, Ge and GaN, and no gate oxide or silicon nitride was checked.", "levels": "Passed in HSE06 and DD-r²SCAN, and missed in the other two. 55 of 57 were found, and missed by 0.13 eV on average (10% of the gap), and by up to 0.67. DD-r²SCAN's missed by 0.13, HISS's by 0.18 and r²SCAN's by 0.28. Differences within a host missed by 0.14 eV, which is 90% of their mean size, though those over 0.2 eV had the right sign in 93% of pairs. The only three in oxides (Ga₂O₃ and ZnO) were all about 0.4 eV too shallow (34 to 71% of their depth). HSE06's gaps of GaN and AlN are 8% too narrow, and the other hybrids' 5 to 16% too wide. Oxides' gaps may be further off.", "relaxation_energies": "Missed. 20 were too large by 0.17 eV on average (53% of the measured mean), as an offset and not a factor, and the other hybrids' were larger still. In GaN about 0.07 eV of that comes from how the measured ones are defined. Changes within a host were good to 28%, and those over 0.1 eV had the right sign in 96% of pairs. Ten phonon energies were 37% too low, largely as they leave out the ions beyond the cell.", "light": "Missed. All 16 energies were too low, by 0.45 eV on average (17%; DD-r²SCAN's missed by 12% and HISS's by 11%) and by up to 1.3 in ZnO, though changes over 0.2 eV within a host all had the right sign. Ten widths in GaN were within 11% on average, but their order was unreliable.", "cross_sections": "Missed badly. 30 of 44 got a value. The 16 that release under three times their relaxation energy were off by a median factor of 10, and by up to 10⁵. The other 14 were off by a median factor of about 6,000, and by up to 10¹⁰ or more, nearly all too low, as were all 7 at attractive centres.", "barriers": "Missed. The cross-sections' own had a value for only 11, which missed by 0.02 eV on average, or as much as their size. Of the 16 classical barriers on the curves, 8 were under 0.1 eV, and the rest were 0.12 to 2.3 eV. So a high barrier or a small cross-section here doesn't show that the real capture is slow."}, "known_error": "A random sample, of 69 levels of 25 defects, was repeated in HSE06 in a cell about twice as large, at one k-point. In gaps over 2 eV the levels moved by 0.3% of the gap on average, the relaxation energies by 1.5% of their mean and the barriers by 5% of theirs. In narrower gaps those were 1.3%, 7% and 27%, the last mostly in a few cases. Cross-sections typically moved under twofold, but at worst by over 10⁵ (in Ge). By the later, fuller set of those repeats, about one in nine distances between the minima, and one in seven Huang–Rhys factors, moved by 10% or more. Searching 26 crossings in all coordinates changed their barriers by about 20% of their mean, and lowered 5 by over 0.1 eV. In a small cell, VASP's HSE06 repeated 172 sums of the two relaxation energies to 0.3% of their mean in the wider gaps, and to 0.5% in the narrower. In one more it ended in another electronic state, and was 55% higher. A barrier that rests on an extended curve is rough. Searching 47 defects again, with three times the random moves, found a state that was over 0.1 eV lower at 5 of their 154 stable charges (3%), all in oxides.", "definitions": "Q is the mass-weighted distance along the straight line from the higher charge's minimum (x = 0) to the lower's (x = 1). A charge's relaxation energy is its energy at the other's structure above its own minimum. Its phonon energy is from the cell's curvature along Q about that minimum, and its Huang–Rhys factor counts the phonons in its relaxation. A barrier on the curves is the least classical energy at which the two states meet, with the carrier at its band's edge. Tunnelling or a crossing off the line can make a real activation energy far lower, and a repulsive centre's field adds to it. Marcus's is (released − λ)²/4λ, for the mean relaxation energy λ, where the two are within twofold. A capture is inverted if it releases more than the final charge's relaxation energy. Light's energies are vertical ones, between the level and that band's edge. They're given where they lie in the gap and both charges keep the carrier on the defect, and don't show that it glows. A width is at half height, for a Gaussian. It takes one vibration along the line for all those in the cell, and so is narrower than they would give wherever soft and stiff ones both take part. A cross-section is for direct capture by many phonons alone, into one final structure, and is the coefficient over √(3kT/m), with the density-of-states mass. It leaves out capture through excited or hydrogen-like states, other vibrations, Auger capture and light, so a real one can be far larger. The carrier is taken to be in its band, though many oxides trap holes by themselves. A host's atom between the sites, with an empty site beside it, has sometimes just swung aside by about 1 Å, with its bonds whole. A small v is a vacancy.", "notes_with_values_in_HSE06_unless_they_name_another_method": ["In this host HSE06 traps a hole with no defect, about 0.11 eV from its band's edge. So a defect binds one only by as much as its level is deeper than that.", "Some of these results are doubtful; see the notes after them."], "band_gap_eV": {"HSE06": 5.72, "DD-r²SCAN": 6.58, "HISS": 6.58, "r²SCAN": 4.59}, "level_above_valence_band_eV": {"HSE06": 0.61, "DD-r²SCAN": 1.1, "HISS": 1.17, "r²SCAN": -0.06}, "distance_between_the_minima_u½Å": {"HSE06": 2.82, "DD-r²SCAN": 2.89, "HISS": 2.95, "r²SCAN": 2.4}, "longest_move_of_an_atom_Å": {"HSE06": 0.41, "DD-r²SCAN": 0.42, "HISS": 0.46, "r²SCAN": 0.28}, "part_of_each_relaxation_energy_from_ions_beyond_the_cell_eV": 0.28, "states": [{"charge": 1, "net_spin_μB": 2, "structure_in_HSE06": "One Li lies 0.44 Å from a 7-fold site of Hf, with 6 O at 1.91 to 2.36 Å. Of the host's other atoms, these have drawn together: O–O from 2.79 to 1.31 Å. Of the host's other atoms, these have drawn apart: Hf–O from 2.14 to 3.15 Å.", "relaxation_is_a_rough_one_from_an_extended_curve_in": "HSE06, DD-r²SCAN, HISS and r²SCAN", "relaxation_energy_eV": {"HSE06": 1.29, "DD-r²SCAN": 1.37, "HISS": 1.58, "r²SCAN": 0.79}, "phonon_energy_meV": {"HSE06": 32, "DD-r²SCAN": 33, "HISS": 34, "r²SCAN": 25}, "Huang_Rhys_factor": {"HSE06": 34.0, "DD-r²SCAN": 36.0, "HISS": 41.0, "r²SCAN": 23.0}}, {"charge": 0, "net_spin_μB": 1, "structure_in_HSE06": "One O lies between the sites, with 1 O at 1.30 Å and 1 Hf at 2.35 Å. One Li lies 0.62 Å from a 7-fold site of Hf, with 4 O at 1.88 to 2.45 Å. A 3-fold site of O is empty, 1.00 Å from the O and 2.51 Å from the Li. Those two atoms are 2.45 Å apart.", "relaxation_energy_eV": {"HSE06": 1.49, "DD-r²SCAN": 1.57, "HISS": 1.69, "r²SCAN": 1.04}, "phonon_energy_meV": {"HSE06": 39, "DD-r²SCAN": 40, "HISS": 41, "r²SCAN": 37}, "Huang_Rhys_factor": {"HSE06": 34.0, "DD-r²SCAN": 36.0, "HISS": 38.0, "r²SCAN": 24.0}}], "electron_capture": {"reaction": "Li_Hf(+1) + e⁻ → Li_Hf(0)", "centre": "attractive", "energy_released_eV": {"HSE06": 5.11, "DD-r²SCAN": 5.48, "HISS": 5.41, "r²SCAN": 4.64}, "barrier_rests_on_an_extended_curve_in": "HSE06, DD-r²SCAN, HISS and r²SCAN", "barrier_on_the_curves_eV": {"HSE06": "2.1 to over 2.5, by where the extension begins", "DD-r²SCAN": "over 2.5", "r²SCAN": "over 2.5"}, "Marcus's_barrier_eV": {"HSE06": 2.49, "DD-r²SCAN": "over 2.5", "HISS": 2.18, "r²SCAN": "over 2.5"}, "emitted_light_eV": {"HSE06": 3.62, "DD-r²SCAN": 3.91, "HISS": 3.71, "r²SCAN": 3.6}, "its_width_at_0_K_eV": {"HSE06": 0.57, "DD-r²SCAN": 0.59, "HISS": 0.62, "r²SCAN": 0.52}, "doubts_on_the_cross_section": "An attractive centre often captures much faster through its hydrogen-like states.", "direct_multiphonon_cross_section_at_300_K_cm²": {"DD-r²SCAN": "under 1e-24", "HISS": "under 1e-24", "r²SCAN": "under 1e-24"}, "in_HSE06": {"coupling_eV_per_u½Å": 0.0091, "coupling_taken_at": "Li_Hf(+1)", "Sommerfeld_factor_at_300_K": 10.0}}, "hole_capture": {"reaction": "Li_Hf(0) + h⁺ → Li_Hf(+1)", "centre": "neutral", "energy_released_eV": {"HSE06": 0.61, "DD-r²SCAN": 1.1, "HISS": 1.17, "r²SCAN": -0.06}, "barrier_rests_on_an_extended_curve_in": "HSE06, DD-r²SCAN, HISS and r²SCAN", "barrier_on_the_curves_eV": {"DD-r²SCAN": 0.02, "HISS": 0.03}, "Marcus's_barrier_eV": {"HSE06": 0.11, "DD-r²SCAN": 0.02, "HISS": 0.03, "r²SCAN": 0.26}, "absorbed_light_that_frees_the_carrier_eV": {"HSE06": 2.1, "DD-r²SCAN": 2.67, "HISS": 2.86, "r²SCAN": 0.99}, "doubts_on_the_cross_section": "A value over 1.4e-14 cm² passes what s-wave scattering allows at 300 K, so it only shows that the capture is very fast.", "direct_multiphonon_cross_section_at_300_K_cm²": {"HSE06": 7.7e-16, "DD-r²SCAN": 1.8e-14, "HISS": 1e-14, "r²SCAN": 1.8e-18}, "its_range_among_the_hybrids_in_decades": 1.4, "in_HSE06": {"coupling_eV_per_u½Å": 0.033, "coupling_taken_at": "Li_Hf(+1)", "Sommerfeld_factor_at_300_K": 1.0, "coefficient_at_300_K_cm³_per_s": 5.1e-09, "cross_section_cm²": {"150 K": 3.3e-16, "450 K": 1.3e-15}, "its_activation_energy_near_300_K_eV": 0.04}}, "agreement_between_methods": {"the_level_lies": {"in the gap's lower half": "HSE06, DD-r²SCAN and HISS", "outside the gap": "r²SCAN"}, "the_lower_barrier_on_the_curves_is": {"the hole's": "DD-r²SCAN, HISS and r²SCAN"}, "the_electron's_capture_is": {"inverted": "HSE06, DD-r²SCAN, HISS and r²SCAN"}, "the_hole's_capture_is": {"not inverted": "HSE06, DD-r²SCAN, HISS and r²SCAN"}, "range_of_λ_among_the_hybrids_as_percent_of_its_mean": 16}, "atoms_in_HSE06": {"orbital_that_takes_the_carrier": "By Löwdin's projections at x = 0.5 and one k-point, which can make like atoms differ, it has 65% on O3 (mostly p) and 9% on O8 (mostly p), and 3% on the half of the atoms that is furthest from the defect.", "bonds_and_near_distances_that_change_most_Å_from_+1_to_0": ["O6–Li1 2.358 → 2.738", "O4–Li1 2.292 → 2.647", "Hf2–O3 2.202 → 1.979", "O3–Li1 2.090 → 1.888", "O3–Hf1 2.188 → 2.028", "Hf2–O11 2.140 → 2.282"], "columns": "atom | place at x = 0, in Å from the defect's middle | move to x = 1, in Å | moments at x = 0 and 1, in μB | Bader charges likewise", "nearest_atoms": ["Li1 | 0.00 0.00 0.00 | 0.29 0.28 0.04 | 0.01 0.01 | 0.91 0.91", "O1 | -0.46 1.22 -1.40 | 0.02 0.01 0.00 | 0.00 0.00 | -1.40 -1.41", "O2 | -0.90 1.27 1.30 | 0.02 0.00 0.01 | 0.01 0.00 | -1.40 -1.41", "O3 | 1.89 0.77 0.45 | 0.18 -0.01 -0.02 | 0.82 0.01 | -0.82 -1.36", "O4 | -0.78 -1.45 -1.59 | -0.02 -0.02 -0.03 | 0.01 0.01 | -1.39 -1.38", "O5 | 1.33 -1.89 0.36 | -0.02 -0.03 0.01 | 0.46 0.47 | -0.40 -0.39", "O6 | -1.34 -1.52 1.21 | -0.03 -0.03 0.02 | 0.00 0.00 | -1.40 -1.38", "O7 | 1.31 -1.45 1.58 | -0.02 0.03 -0.01 | 0.42 0.40 | -0.46 -0.47", "O8 | 1.52 1.46 2.91 | -0.01 0.01 0.10 | 0.08 0.00 | -1.33 -1.37", "O9 | 2.41 1.56 -2.18 | 0.02 0.05 -0.07 | 0.02 0.00 | -1.35 -1.36", "O10 | 1.45 3.32 -0.61 | -0.01 0.03 -0.04 | 0.02 0.00 | -1.35 -1.36", "Hf1 | 2.88 0.12 2.29 | -0.03 0.05 -0.08 | 0.01 0.01 | 2.74 2.74", "Hf2 | 3.20 2.33 -0.39 | -0.06 -0.09 0.04 | 0.01 0.00 | 2.77 2.75", "O11 | 4.25 3.79 -1.55 | 0.02 0.02 -0.01 | 0.00 0.00 | -1.41 -1.41"]}, "curves_in_HSE06": {"columns": "x | Q in u½Å | the cell's energy in eV above its own minimum, of Li_Hf(+1) | of Li_Hf(0). Brackets mark a point that the curve leaves out, as one charge's electrons are changing their state there or before it, and a dash one that wasn't obtained.", "points": ["-1.59 | -4.48 | 2.615 | –", "-1.17 | -3.31 | 1.407 | –", "-0.77 | -2.18 | 0.601 | (2.791)", "-0.38 | -1.06 | 0.143 | (2.003)", "0.00 | 0.00 | 0.000 | 1.202", "0.25 | 0.71 | 0.062 | 0.714", "0.50 | 1.41 | 0.242 | 0.333", "0.75 | 2.12 | (0.499) | 0.087", "1.00 | 2.82 | (0.626) | 0.000", "1.32 | 3.73 | (0.770) | 0.159", "1.62 | 4.57 | (1.206) | 0.620", "1.91 | 5.39 | (1.980) | 1.420", "2.21 | 6.23 | (3.155) | 2.622"]}, "host_crystal": {"primitive_cell_Å": ["5.1136 0.0000 -0.0068", "0.0000 5.1816 0.0000", "-0.8647 0.0000 5.2237"], "supercell_matrix": [[-1, 2, -1], [1, 2, 1], [2, -1, -1]], "nearest_image_Å": 12.4, "means_over_directions_in_r²SCAN": {"optical_permittivity": 4.55, "static_permittivity": 17.6, "mean_longitudinal_optical_phonon_meV": 83}, "masses_of_one_band_and_valley_in_HSE06": {"electron": {"density_of_states": 1.6, "harmonic_mean": 1.3}, "hole": {"density_of_states": 3.1, "harmonic_mean": 2.7}}}, "notes_on_the_results": {"notes_with_values_in_HSE06_unless_they_name_another_method": ["The search for starts, in HSE06 or r²SCAN, met a state well under its own lowest Li_Hf(+1), at this charge or another, in which the host had rearranged further or another defect had formed. That state wasn't taken as a start.", "When the lowest Li_Hf(0) was given a hole, it relaxed to a state 0.34 eV above the lowest Li_Hf(+1).", "In HSE06 the range of the electron's barrier includes an extension from a point at which two orbitals seem to mix, which tends to be too high.", "In r²SCAN the level lies outside the gap, so one of the two charges would give up its carrier to a band."]}, "run_times": ["HSE06 relaxation and search for lower electronic states in our DFT code, 4 runs (144 atoms): 35 to 57 s each on one H200.", "HSE06 in our DFT code: both charges' relaxations, the points of both curves, and the searches for lower electronic states (144 atoms): 322 s on one H200.", "HSE06 relaxation of the perfect supercell, and band edges in the primitive cell, in our DFT code (144 atoms): 19 s on one H200.", "HSE06 electron–phonon couplings with the band edges in our DFT code (144 atoms): 122 s on one H200.", "DD-r²SCAN in our DFT code: both charges' relaxations, the points of both curves, and the searches for lower electronic states (144 atoms): 423 s on one H200.", "DD-r²SCAN relaxation of the perfect supercell, and band edges in the primitive cell, in our DFT code (144 atoms): 17 s on one H200.", "HISS in our DFT code: both charges' relaxations, the points of both curves, and the searches for lower electronic states (144 atoms): 385 s on one H200.", "HISS relaxation of the perfect supercell, and band edges in the primitive cell, in our DFT code (144 atoms): 49 s on one H200.", "r²SCAN in our DFT code: both charges' relaxations, the points of both curves, and the searches for lower electronic states (144 atoms): 1,369 s on 32 vCPUs (AMD EPYC).", "r²SCAN relaxation of the perfect supercell, and band edges in the primitive cell, in our DFT code (144 atoms): 20 s on 32 vCPUs (AMD EPYC)."]}